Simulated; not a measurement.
{"formula": "BiPaSi2O8", "space_group": "I-4m2", "property": "electric field gradients and quadrupole couplings", "method": {"name": "r²SCAN", "program": "dft", "known_error": "In our tests on 74 crystals, 83 quadrupole couplings of various elements lay typically 10% from the measured ones, and within 25% four times in five, though small ones can be far off."}, "notes": ["The gradients are for atoms at rest. Vzz is the tensor's principal value of largest size. A coupling is the size of eQVzz/h, for the isotope's tabulated quadrupole moment Q (Stone, IAEA, INDC(NDS)-0833, 2021, and for Bi arXiv:2503.19488). A site's number counts its element's sites in the structure's order. The gradients are calculated with harder PAW data than usual, which can change the gradients at elements other than Bi by about a tenth.", "Spin–orbit coupling is left out, which can move the gradients at and beside Bi and Pa. In our tests it moved some heavy elements' by next to nothing, and Bi's in Bi₂Se₃ by over half.", "The remaining notes are on the crystal's structure and ground state.", "Few compounds of Pa have been made, so a missing competing phase is likelier than usual.", "Where empty 5f levels set the gap, that in r²SCAN can be far narrower than a hybrid functional's, and we haven't tested it against measurement.", "With spin–orbit coupling a gap in r²SCAN is usually too narrow, so it needn't be nearer the real one than the gap without."], "values": {"sites": {"Bi": {"Vzz_1e21_V_per_m2": -0.99, "asymmetry": 0.0, "Vzz_axis": "along c", "isotope": "209Bi", "quadrupole_coupling_size_MHz": 10.1, "highest_NQR_line_MHz": 1.68}, "Pa": {"Vzz_1e21_V_per_m2": -21.7, "asymmetry": 0.0}, "Si1": {"Vzz_1e21_V_per_m2": -0.94, "asymmetry": 0.0}, "Si2": {"Vzz_1e21_V_per_m2": -2.89, "asymmetry": 0.0}, "O1": {"Vzz_1e21_V_per_m2": 5.11, "asymmetry": 0.57, "isotope": "17O", "quadrupole_coupling_size_MHz": 3.16, "highest_NQR_line_MHz": 0.898}, "O2": {"Vzz_1e21_V_per_m2": 4.42, "asymmetry": 0.73, "isotope": "17O", "quadrupole_coupling_size_MHz": 2.73, "highest_NQR_line_MHz": 0.755}}}, "structure": {"cell": {"a": 7.021, "c": 6.22}, "sites": [["Bi", "2a", 0, 0, 0], ["Pa", "2c", 0, 0.5, 0.25], ["Si", "2b", 0, 0, 0.5], ["Si", "2d", 0, 0.5, 0.75], ["O", "8i", 0.1849, 0, 0.6614], ["O", "8i", 0.3279, 0, 0.074]], "relaxed_in": "r²SCAN", "starting_structure": "a calculated one from the Alexandria database"}, "ground_state": {"method": "r²SCAN", "program": "dft", "energy_above_hull_meV_per_atom": 36, "magnetic_order": "none"}, "notes_on_the_results": {"notes": ["By Löwdin's projections, Bi's p orbital along the axis of Vzz holds 0.46 electrons, and the two across it 0.46 each on average. These counts move charge from anions to cations, so they compare only between sites with like neighbours, and to about 0.03 electron. In our tests an imbalance of under 0.2 electron followed the gradient poorly."]}, "run_times": {"this_property": ["r²SCAN single point with electric field gradients (12 atoms, 256 k-points, 800 eV cutoff): 42 s on 4 vCPUs (Intel Xeon).", "r²SCAN single point (12 atoms, 256 k-points): 22 s on 4 vCPUs (Intel Xeon).", "Together these used 4.3 vCPU-minutes."]}}